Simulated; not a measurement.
{"formula": "Fr3UF7", "space_group": "Cm", "property": "effective masses", "method": {"name": "r²SCAN+U without spin–orbit coupling or phonons, as the bare bands' conductivity masses, averaged over each edge's carriers at 300 K", "program": "The DFT code and BoltzTraP2 26.3.1"}, "notes": ["A carrier's mass is the harmonic mean over directions.", "The distance to the next band is the least at one k-point, among the states within 0.1 eV of the edge.", "A density-of-states mass is that of one band with both spins which would hold as many carriers.", "The moments are held in their order, which a real crystal may have lost at 300 K. Another order, even of nearly the same energy, can halve or double a heavy mass.", "Values are capped at 50 mₑ. A heavier mass is only rough, and the interpolation's noise can make it far too light.", "These masses can depend strongly on the U, and with the same U two codes differed by a quarter in one of our tests. Real carriers in such a crystal may hop as small polarons, which are left out.", "In reality an actinide's 5f bands are much changed by spin–orbit coupling and by correlation, which are left out, so the figures for any edge that is made of them are only a rough guide.", "Coordinates of k are in the reciprocal axes of the conventional cell.", "The remaining notes are on the crystal's structure and ground state.", "Nearly all the compounds of Fr from which the hull is built are copies of like elements' compounds, so a missing competing phase is likelier than usual.", "The ground state's moments on uranium are the spins alone, without the orbital moments that spin–orbit coupling brings. The real moments on uranium, and their order, may be quite different, or they may vanish.", "In our tests on UO₂, CeO₂ and CeF₃, the gap in r²SCAN+U was about 1 to 3 eV too narrow (against the measured gaps in Chen and Kaltsoyannis, J. Phys. Chem. C 126, 11426, 2022; Lukens et al., Chemical Science, 2023; and Itoh et al., Journal of Luminescence, 2009).", "With spin–orbit coupling a gap in r²SCAN+U is usually too narrow, so it needn't be nearer the real one than the gap without.", "r²SCAN+U can choose the wrong magnetic order, or give one to a crystal that really has none."], "caution": "Some of these results are doubtful; see the notes after them.", "values": {"electron_mass_mₑ": "over 50", "electron_masses_by_direction_mₑ": {"at 2° from a": "over 50", "along b": "over 50", "at 2° from the normal to the ab plane": "over 50"}, "electron_density_of_states_mass_mₑ": 22, "effective_density_of_conduction_states_at_300_K_per_cm3": 2.6e+21, "conduction_bottom_at": "near k = (0.36, 0, −0.59)", "distance_to_the_next_conduction_band_of_its_spin_eV": 0.14, "distance_to_the_conduction_bottom_of_the_other_spin_eV": 0.69, "hole_mass_mₑ": "over 50", "hole_masses_by_direction_mₑ": {"at 6° from c": "over 50", "along b": "over 50", "at 6° from the normal to the bc plane": "over 50"}, "hole_density_of_states_mass_mₑ": 24, "effective_density_of_valence_states_at_300_K_per_cm3": 3e+21, "valence_top_at": "zone-boundary point k = (0, 0, 0.5)", "distance_to_the_next_valence_band_of_its_spin_eV": 0.09, "distance_to_the_valence_top_of_the_other_spin_eV": "over 3"}, "structure": {"cell": {"a": 10.077, "b": 9.33, "c": 7.661, "beta": 129.8}, "sites": [["Fr", "2a", 0, 0, 0], ["Fr", "4b", 0.0161, 0.2643, 0.5683], ["U", "2a", 0.5518, 0, 0.1143], ["F", "2a", 0.3798, 0, 0.2001], ["F", "2a", 0.708, 0, 1.0053], ["F", "2a", 0.8211, 0, 0.4804], ["F", "4b", 0.1153, 0.2759, 0.2576], ["F", "4b", 0.3812, 0.1511, 0.82]], "relaxed_in": "r²SCAN+U (U = 1 eV on uranium)", "starting_structure": "a guess, made by putting other elements into another crystal's structure, with its cell estimated from like compounds, by learned potentials and a fit to DFT's volumes"}, "ground_state": {"method": "r²SCAN+U", "program": "dft", "energy_above_hull_meV_per_atom": 8, "magnetic_order": "ferromagnetic", "kind_of_order_is_decided_in_this_method": false}, "notes_on_the_results": {"notes": ["Electrons, whose edge lies at a point near k = (0.36, 0, −0.59): 120 mₑ at 2° from a, 1400 along b and 1800 at 2° from the normal to the ab plane, with a harmonic mean of 320. Their density-of-states mass, that of one band with both spins which would hold as many carriers as all their valleys do, is 22.2 mₑ. At the edge's own wavevector, the next band of its spin lies 0.15 eV higher. Among the states within 0.1 eV of the edge, that vertical distance falls to about 0.14 eV. The other spin's edge lies about 0.69 eV higher.", "The valence band comes within 0.02 eV of its top at a point near k = (0.36, 0, −0.59) too.", "Holes, whose edge lies at the zone-boundary point k = (0, 0, 0.5): 2000 mₑ at 6° from c, 3600 along b and 4700 at 6° from the normal to the bc plane, with a harmonic mean of 3000. Their band comes within 0.02 eV of that edge at a point near k = (0.36, 0, −0.59), where the gap counts as direct. Their density-of-states mass, that of one band with both spins which would hold as many carriers as all their valleys do, is 24.3 mₑ. At the edge's own wavevector, the next band of its spin lies 0.10 eV lower. Among the states within 0.1 eV of the edge, that vertical distance falls to about 0.09 eV. The other spin's edge lies about 3.21 eV lower.", "HSE06 puts the conduction bottom at Γ, so the electrons' masses may differ from these.", "HSE06 puts the valence top at Γ, so the holes' masses may differ from these.", "The gap of these bands, 2.10 eV, is well under HSE06's, 3.65, so their edges may be other states than the real ones, or have other shapes.", "The remaining notes are on the crystal's structure and ground state.", "The magnetic order is undecided, since the lowest states are too close to rank with confidence."], "on_the_method": {"known_error": "We have no test on magnets or on bands as narrow as its electrons' and holes', whose masses depend strongly on the functional and the U, and whose real carriers often hop as small polarons."}}, "run_times": {"this_property": ["r²SCAN+U single point with band energies, 5 runs (11 atoms, 144 k-points, spin-polarised): from 72 s (bands at 1 k-point) to 2.4 min (bands at 320 k-points) on 16 vCPUs, summing to 9.0 min.", "BoltzTraP2, band interpolation and Boltzmann transport (11 atoms, 5 bands, 60 irreducible k-points): 2 s on 4 vCPUs (AMD EPYC).", "Together these used 2.4 vCPU-hours."]}}